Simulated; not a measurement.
{"formula": "Li4Sm3Ge4", "space_group": "Immm", "property": "orbital make-up of the electronic states", "method": {"name": "r²SCAN, with Löwdin's projections of the states", "program": "our DFT code", "known_error": "In our tests on 61 crystals, our DFT code and VASP agreed within 0.05 eV on a centre and 1 point on a share nine times in ten, but another choice of orbitals often changes a share by 10 to 60% of itself, and typically moves a centre by 0.1 eV, or by 0.3 for an early metal's d and 0.7 for a metal's p."}, "notes": ["Our DFT code projects the states on free atoms' orbitals, made orthogonal by Löwdin's method, and our own script averages over energy, so counts and shares are approximate.", "A shell's centre is the mean energy of the middle 80% of its filled states, over all its element's atoms, and its marks are the means around their 10% and 90% points. Its count includes its share of the bonds, so a formally empty shell has one too.", "Energies are from the Fermi level, and states are counted down to −17 eV. A shell may have gaps between its marks, so its centre is a mean and needn't be a level. Weight in a distant band can pull a mark far out, and the centre too.", "Densities of states are of both spins, and are converged to about 5%, except beside narrow peaks and in dips. Those at the Fermi level are averaged over about 0.1 eV, so beside a steep edge they take in its tail.", "The rest of the states lies in shells that aren't named, such as most elements' outer s, or in no orbital, as between the atoms. Most metals' empty p shells aren't projected on, so their neighbours' counts and shares take in part of that weight.", "The d shell of Sm is wide enough to take in part of the neighbours' states, so its weight in the filled states and at the Fermi level can be too high.", "The remaining notes are on the crystal's structure and ground state.", "Sm is calculated as trivalent, with its 4f electrons held in the core, so their moment and levels are left out. Its PAW file is pslibrary's, regenerated with an added f projector that was set by agreement with VASP."], "structure": {"cell": {"a": 4.373, "b": 6.771, "c": 14.551}, "sites": [["Li", "8l", 0, 0.3094, 0.3282], ["Sm", "2a", 0, 0, 0], ["Sm", "4j", 0.5, 0, 0.3692], ["Ge", "4h", 0, 0.1857, 0.5], ["Ge", "4i", 0, 0, 0.2134]], "relaxed_in": "r²SCAN", "starting_structure": "a measured one from the Crystallography Open Database"}, "values": {"filled_shells": {"Sm 5d": {"electrons_per_atom": 2.2, "centre_eV": -1.8, "lower_mark_eV": -6.4, "upper_mark_eV": -0.5}, "Ge 4s": {"electrons_per_atom": 1.4, "centre_eV": -7.88, "lower_mark_eV": -9.5, "upper_mark_eV": -6.0}, "Ge 4p": {"electrons_per_atom": 3.4, "centre_eV": -1.65, "lower_mark_eV": -3.2, "upper_mark_eV": -0.6}}, "states_at_the_fermi_level_per_eV_per_atom": 0.23, "mean_states_per_eV_per_atom_in_ranges_from_the_fermi_level": {"−1.5 to 0 eV": 0.65, "−0.3 to 0 eV": 0.25, "0 to 0.3 eV": 0.18, "0 to 1.5 eV": 0.22}, "shares_at_the_fermi_level_percent": {"Ge 4p": 50, "Sm 5d": 43, "Ge 4s": 1, "the rest": 6}, "states_at_the_fermi_level_per_eV_per_atom_of_its_element": {"Sm 5d": 0.36, "Ge 4s": 0.009, "Ge 4p": 0.31}}, "ground_state": {"method": "r²SCAN", "program": "our DFT code", "energy_above_hull_meV_per_atom": 0, "magnetic_order_without_4f_moments": "none"}, "notes_on_the_results": {"notes": ["Within 1.5 eV of the Fermi level the density of states, per eV and atom and averaged over about 0.1 eV, is highest (1.10) at −0.90 eV. It stays above half of that from −1.63 to −0.58 eV, which reaches beyond those 1.5 eV. Within 1.5 eV of the Fermi level it is lowest (0.14) at +0.70 eV."]}, "run_times": {"this_property": ["Our DFT code, r²SCAN single point with density of states (11 atoms, 9×9×9 k-mesh, 16×16×16 k-mesh for the density of states): 70 s on 16 vCPUs (AMD EPYC)."]}}